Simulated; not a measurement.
{"formula": "Sr2RhAuIn4", "space_group": "Amm2", "property": "plasma frequency and Fermi velocity", "method": {"name": "r²SCAN", "program": "The DFT code and BoltzTraP2 26.3.1", "known_error": "In our tests on 28 metals, its plasma frequencies missed the measured ones by 13% in the median and were mostly too high, most of all in the magnets Fe and FeSn, at 1.7 and 2.6 times the measured."}, "notes": ["BoltzTraP2 interpolated the bands from 1212 irreducible k-points. The sums over the Fermi surface are at 300 K, without spin–orbit coupling. The plasma frequency is Drude's, unscreened. All electrons are taken to have one mean free path λ, which isn't calculated. Correlations that make electrons heavier are left out."], "values": {"plasma_frequency_eV": 3.85, "rms_fermi_velocity_1e5_m_per_s": 5.8, "resistivity_times_mean_free_path_1e-16_ohm_m2": 20.7, "lowest_plasma_frequency_eV": 3.2, "highest_plasma_frequency_eV": 4.18, "resistivity_times_mean_free_path_along_best_axis_1e-16_ohm_m2": 17.9, "resistivity_times_mean_free_path_along_worst_axis_1e-16_ohm_m2": 27.1}, "structure": {"cell": {"a": 7.982, "b": 4.512, "c": 11.101}, "sites": [["Sr", "2a", 0, 0, 0], ["Sr", "2b", 0.5, 0, 0.1197], ["Rh", "2a", 0, 0, 0.2756], ["Au", "2b", 0.5, 0, 0.8361], ["In", "4c", 0.1884, 0, 0.7116], ["In", "4c", 0.2954, 0, 0.4057]], "relaxed_in": "r²SCAN", "starting_structure": "a calculated one from the Open Quantum Materials Database"}, "ground_state": {"method": "r²SCAN", "program": "dft", "energy_above_hull_meV_per_atom": 17, "magnetic_order": "none"}, "notes_on_the_results": {"notes": ["The plasma frequency is 4.18 eV along b, 4.10 along a and 3.20 along c, with a root mean square of 3.85. On their own k-mesh, these sums have 0.42 states per eV and atom at the Fermi level.", "The resistivity times λ is 17.9 × 10⁻¹⁶ Ω m² along b, 19.1 along a and 27.1 along c, with a harmonic mean of 20.7."]}, "run_times": {"this_property": ["r²SCAN single point with band energies (8 atoms, 240 k-points, bands at 75 k-points): 32 s on 4 vCPUs (AMD EPYC).", "r²SCAN single point with band energies, 5 runs (8 atoms, 240 k-points): from 17 s (bands at 320 k-points) to 56 s (bands at 1,212 k-points) on 16 vCPUs (AMD EPYC), summing to 2.6 min.", "BoltzTraP2, band interpolation and Boltzmann transport, 4 runs (8 atoms, 5 bands): from 7 s (75 irreducible k-points) to 14 s (1,212 irreducible k-points) on 4 vCPUs (AMD EPYC), summing to 37 s.", "r²SCAN single point with band energies (8 atoms, 240 k-points, bands at 320 k-points): 24 s on 16 vCPUs (AMD EPYC).", "Together these used 52 vCPU-minutes."]}}